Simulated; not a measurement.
{"formula": "Ba3PuRe2N8", "space_group": "P-3m1", "property": "refractive index and optical absorption", "method": {"name": "r²SCAN by independent particles, moved to HSE06's gap, without excitons, local fields, phonons or spin–orbit coupling", "program": "dft", "known_error": "We have no test on magnets, and in our tests on 54 other crystals with direct gaps over 1.2 eV, it missed the refractive index measured below the gap by 3% on average."}, "notes": ["Spin–orbit coupling, which is left out, splits a partly filled f shell, and may change the gap and this spectrum markedly.", "The onsets share the error of HSE06's gap. We have no test on such magnets, and in our tests on four magnetic dioxides of actinides HSE06 missed the measured gap by 0.3 eV on average.", "The remaining notes are on the crystal's structure and ground state.", "A partly filled 5f shell has several states in r²SCAN, and a calculation can end in one that is up to 0.1 eV per atom above the lowest, with another gap and another ranking of the magnetic orders.", "r²SCAN puts the filled 5f levels of plutonium too high and the empty ones too low, so the real gap may be much wider than r²SCAN's.", "r²SCAN can choose the wrong magnetic order, or give one to a crystal that really has none."], "caution": "Some of these results are doubtful; see the notes after them.", "structure": {"cell": {"a": 6.078, "c": 7.771}, "sites": [["Ba", "1a", 0, 0, 0], ["Ba", "2d", "1/3", "2/3", 0.3281], ["Pu", "1b", 0, 0, 0.5], ["Re", "2d", "1/3", "2/3", 0.7703], ["N", "2d", "1/3", "2/3", 0.9956], ["N", "6i", 0.1708, 0.8292, 0.6856]], "relaxed_in": "r²SCAN", "starting_structure": "a calculated one from the Alexandria database"}, "values": {"refractive_index_at_long_wavelengths": 2.62, "electronic_permittivity": 6.84, "refractive_index_at_589_nm": 2.93, "refractive_index_at_589_nm_by_polarisation": {"across c": 2.92, "along c": 2.97}, "birefringence_at_long_wavelengths": 0.131, "birefringence_at_589_nm": 0.145, "abbe_number": null, "onset_of_direct_absorption_at_1_per_μm_eV": 2.17, "onset_above_band_gap_eV": 0.1, "onset_of_direct_absorption_at_10_per_μm_eV": 2.83, "direct_absorption_at_589_nm_per_μm": 0.13, "efficiency_of_an_ideal_solar_cell_0.5_μm_thick_by_direct_absorption_percent": 18.1}, "ground_state": {"method": "r²SCAN", "program": "dft", "energy_above_hull_meV_per_atom": 0, "magnetic_order": "antiferromagnetic", "kind_of_order_is_decided_in_this_method": false}, "notes_on_the_results": {"notes": ["Every transition is moved up by 1.13 eV, which makes the least direct gap 2.08 eV, as in HSE06. That is also its band gap.", "The transition across r²SCAN's least direct gap is forbidden or nearly so: its Kane energy 2|p|²/m is under 0.01 eV. The first transition at that point whose mean Kane energy is 1 eV or more lies 1.86 eV higher.", "Some polarisation reaches 1 per μm at 2.13 eV, and at 2.22 eV all of them do, a spread of 0.09 eV. By axis, it is first reached at 2.16 eV across c and 2.21 eV along c.", "Up to 9 eV, the mean ε₂, smoothed by 0.1 eV, has peaks of 7.7 at 4.6 eV, 5.9 at 5.7 eV and 6.0 at 7.5 eV.", "Light of 589 nm lies above the direct gap, so the index there is the real part of a complex one, which we haven't tested and which can change fast with the wavelength. The mean index rises by 0.3118 from 656 to 486 nm, for an Abbe number of 6.2, which doesn't count, since the crystal absorbs at or near those wavelengths.", "Sunlight (AM1.5G) offers 12.9 mA/cm² above the band gap of 2.08 eV, of which a film 500 nm thick on a mirror, with no reflection at its front, absorbs 11.1. With only the radiative loss of a perfect absorber with that gap, a film's efficiency would be 18.1%. That is as uncertain as the absorption near the edge.", "The shift exceeds the gap that it corrects, so the strength of the absorption near the edge is uncertain. Where that absorption is strong, the index is uncertain too, even at long wavelengths. In a magnet one shift for all transitions is crude, and those within an ion's own shell, which colour many such crystals, are missing. With Pu, spin–orbit coupling could lower the edge by anything from almost nothing to about 1.2 eV, and no value from this spectrum is corrected for that. If p, d or f levels of Pu and Re form a band edge, spin–orbit coupling mixes them, which can brighten a weak or forbidden transition, though not one that parity forbids, and can shrink the spread between polarisations. r²SCAN misplaces the f levels of Pu, so the transitions from or to them are unreliable.", "The order of its spins splits polarisations that the given structure makes alike, so the spread of the onsets is unsure, and the birefringence may owe something to that order.", "The remaining notes are on the crystal's structure and ground state.", "The ground state's moments on plutonium are the spins alone, without the orbital moments that spin–orbit coupling brings. The real moments on plutonium, and their order, may be quite different, or they may vanish.", "The magnetic order is undecided, since the lowest states are too close to rank with confidence.", "The gap depends on the order: in r²SCAN and on the same k-points, another state, with a net moment of 4.0 μB per formula unit, has a gap that is 0.14 eV narrower."]}, "run_times": {"this_property": ["HSE06 single point with band energies, 2 runs (28 atoms, 18 k-points, bands at 6 k-points, spin-polarised): 22 to 30 min each on 16 vCPUs (Intel Xeon).", "PBEsol+U single point, 2 runs (28 atoms, 8 k-points, spin-polarised): 54 to 70 s each on 4 vCPUs (Intel Xeon).", "PBEsol+U search for the lowest filling of the orbitals (28 atoms, 8 k-points, spin-polarised, light settings): 7.0 min on 4 vCPUs (Intel Xeon).", "r²SCAN single point with independent-particle optics, 2 runs (28 atoms, 72 k-points, spin-polarised): 2.5 min (1 k-point for the optics, 112 empty bands) and 1.7 h (173 empty bands, k·p interpolation between the k-points) on 16 vCPUs (Intel Xeon).", "Together these used 43 vCPU-hours."]}}